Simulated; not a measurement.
{"formula": "CaLa2Pd3", "space_group": "P4/mmm", "property": "electric field gradients and quadrupole couplings", "method": {"name": "r²SCAN", "program": "our DFT code", "known_error": "In our tests on 74 crystals, 83 quadrupole couplings of various elements lay typically 10% from the measured ones, and within 25% four times in five, though small ones can be far off."}, "notes": ["The gradients are for atoms at rest. Vzz is the tensor's principal value of largest size. A coupling is the size of eQVzz/h, for the isotope's tabulated quadrupole moment Q (Stone, IAEA, INDC(NDS)-0833, 2021). A site's number counts its element's sites in the structure's order."], "caution": "Some of these results are doubtful; see the notes after them.", "structure": {"cell": {"a": 3.627, "c": 10.854}, "sites": [["Ca", "1a", 0, 0, 0], ["La", "2g", 0, 0, 0.3279], ["Pd", "1d", 0.5, 0.5, 0.5], ["Pd", "2h", 0.5, 0.5, 0.1685]], "relaxed_in": "r²SCAN", "starting_structure": "a calculated one from the Alexandria database"}, "values": {"sites": {"Ca": {"Vzz_1e21_V_per_m2": 1.01, "asymmetry": 0.0, "isotope": "43Ca", "quadrupole_coupling_size_MHz": 0.995, "highest_NQR_line_MHz": 0.213}, "La": {"Vzz_1e21_V_per_m2": -2.37, "asymmetry": 0.0, "Vzz_axis": "along c", "isotope": "139La", "quadrupole_coupling_size_MHz": 11.8, "highest_NQR_line_MHz": 2.53}, "Pd1": {"Vzz_1e21_V_per_m2": null}, "Pd2": {"Vzz_1e21_V_per_m2": -0.84, "asymmetry": 0.0, "isotope": "105Pd", "quadrupole_coupling_size_MHz": 13.4, "highest_NQR_line_MHz": 4.01}}}, "ground_state": {"method": "r²SCAN", "program": "our DFT code", "energy_above_hull_meV_per_atom": 58, "magnetic_order": "none"}, "notes_on_the_results": {"notes": ["In 10²¹ V/m², Vzz comes out as −0.05 (asymmetry 0.00) at Pd1. That isn't given as a value, since it changes much with the k-points.", "The gradient at Pd2 is what is left of large parts that cancel. In our repeats of gradients over 0.3 × 10²¹ V/m² that passed our other checks, our DFT code's and VASP's sizes differed by over a quarter at 3 of 36 sites of Pd and 12 of 55 of Pt.", "At Ca and Pd2, a coarser mesh of k-points may change the gradient by up to a quarter, or by 0.04 × 10²¹ V/m² where it is small."]}, "run_times": {"this_property": ["Our DFT code, r²SCAN single point with electric field gradients (6 atoms, 2,890 k-points): 15 s on 16 vCPUs (AMD EPYC).", "Our DFT code, r²SCAN single point with electric field gradients (6 atoms, 1,296 k-points): 24 s on 4 vCPUs (AMD EPYC).", "Together these used 5.6 vCPU-minutes."]}}